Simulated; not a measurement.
{"formula": "Ca2Fe2O5", "space_group": "Pnma", "property": "infrared spectrum", "method": {"name": "r²SCAN+U (U = 2.5 eV on Fe), from the harmonic vibrations at Γ and the Born charges, with those charges from Berry phases, and with the electronic permittivity in HSE06", "program": "dft", "known_error": "In our tests of r²SCAN on 200 measured infrared and Raman lines of 41 crystals, half of the frequencies were within 1.6% and nine in ten within 7%, soft ones worst, but no intensity was compared with a measurement; none of those tests was on a magnet."}, "notes": ["In our tests HSE06's electronic permittivity was 5% below the measured one in MnO, and 7 to 25% below PBEsol+U's in four oxides.", "By symmetry, the optical modes are 13Ag + 11B1g + 13B2g + 11B3g, seen in Raman spectra alone; 15B1u + 13B2u + 15B3u, seen in infrared spectra alone; and 14Au, seen in neither.", "Only a few kinds of bond are examined in naming a mode's motion, so it may also stretch others.", "The lines are at their harmonic, transverse frequencies. Stability away from Γ wasn't calculated. Intensities are areas, averaged over directions and for a mole of the formula as it's written. A relative one has the largest as 100, and is null where symmetry forbids the line. Brackets give the direction of the field that is absorbed. Only the main shares of the kinetic energy are given.", "The remaining notes are on the crystal's structure and ground state.", "In our tests on oxides, the gap in r²SCAN with a U missed measured ones by 0.5 eV on average, and was about as often too wide as too narrow.", "r²SCAN+U can choose the wrong magnetic order, or give one to a crystal that really has none."], "caution": "Some of these results are doubtful; see the notes after them.", "structure": {"cell": {"a": 5.449, "b": 14.69, "c": 5.594}, "sites": [["Ca", "8d", 0.0282, 0.1083, 0.4785], ["Fe", "4a", 0, 0, 0], ["Fe", "4c", 0.054, 0.25, 0.9361], ["O", "4c", 0.4002, 0.25, 0.8723], ["O", "8d", 0.0299, 0.6406, 0.9229], ["O", "8d", 0.2285, 0.5179, 0.2714]], "relaxed_in": "r²SCAN+U (U = 2.5 eV on Fe)", "starting_structure": "a measured one from the Crystallography Open Database"}, "values": {"infrared_active_lines": 43, "strongest_line_cm-1": 312, "its_intensity_km_per_mol": 1095, "total_intensity_km_per_mol": 7855, "highest_polar_longitudinal_frequency_cm-1": 747, "lines": [{"frequency_cm-1": 73, "symmetry": "B2u (∥ b)", "relative_intensity": 0, "raman_active": false, "kinetic_energy": "Ca 45%, Fe 32%, O 23%"}, {"frequency_cm-1": 77, "symmetry": "Au", "relative_intensity": null, "raman_active": false, "kinetic_energy": "Ca 37%, O 33%, Fe 31%"}, {"frequency_cm-1": 97, "symmetry": "Ag", "relative_intensity": null, "raman_active": true, "kinetic_energy": "Ca 57%, O 30%"}, {"frequency_cm-1": 101, "symmetry": "B2g", "relative_intensity": null, "raman_active": true, "kinetic_energy": "Fe 46%, Ca 30%, O 23%"}, {"frequency_cm-1": 106, "symmetry": "B1g", "relative_intensity": null, "raman_active": true, "kinetic_energy": "Ca 58%, O 42%"}, {"frequency_cm-1": 111, "symmetry": "Ag", "relative_intensity": null, "raman_active": true, "kinetic_energy": "Fe 53%, O 41%"}, {"frequency_cm-1": 117, "symmetry": "B1u (∥ c)", "relative_intensity": 3, "raman_active": false, "kinetic_energy": "Ca 66%, Fe 19%"}, {"frequency_cm-1": 118, "symmetry": "Au", "relative_intensity": null, "raman_active": false, "kinetic_energy": "Ca 74%, Fe 15%"}, {"frequency_cm-1": 125, "symmetry": "B3u (∥ a)", "relative_intensity": 10, "raman_active": false, "kinetic_energy": "Ca 40%, Fe 40%, O 20%"}, {"frequency_cm-1": 142, "symmetry": "B3u (∥ a)", "relative_intensity": 4, "raman_active": false, "kinetic_energy": "Fe 44%, O 32%, Ca 24%"}, {"frequency_cm-1": 149, "symmetry": "B3u (∥ a)", "relative_intensity": 1, "raman_active": false, "kinetic_energy": "Fe 58%, O 23%, Ca 19%"}, {"frequency_cm-1": 153, "symmetry": "B1g", "relative_intensity": null, "raman_active": true, "kinetic_energy": "Fe 41%, O 34%, Ca 25%"}, {"frequency_cm-1": 159, "symmetry": "B1u (∥ c)", "relative_intensity": 0, "raman_active": false, "kinetic_energy": "Fe 62%, Ca 24%"}, {"frequency_cm-1": 159, "symmetry": "Au", "relative_intensity": null, "raman_active": false, "kinetic_energy": "Fe 57%, Ca 33%"}, {"frequency_cm-1": 164, "symmetry": "Ag", "relative_intensity": null, "raman_active": true, "kinetic_energy": "O 43%, Fe 31%, Ca 26%"}, {"frequency_cm-1": 168, "symmetry": "B3g", "relative_intensity": null, "raman_active": true, "kinetic_energy": "Ca 91%"}, {"frequency_cm-1": 171, "symmetry": "B2u (∥ b)", "relative_intensity": 5, "raman_active": false, "kinetic_energy": "Ca 54%, Fe 35%"}, {"frequency_cm-1": 174, "symmetry": "B2g", "relative_intensity": null, "raman_active": true, "kinetic_energy": "Ca 81%"}, {"frequency_cm-1": 175, "symmetry": "B3g", "relative_intensity": null, "raman_active": true, "kinetic_energy": "O 59%, Ca 39%"}, {"frequency_cm-1": 180, "symmetry": "B2u (∥ b)", "relative_intensity": 0, "raman_active": false, "kinetic_energy": "Ca 44%, Fe 29%, O 26%"}, {"frequency_cm-1": 184, "symmetry": "Au", "relative_intensity": null, "raman_active": false, "kinetic_energy": "Fe 47%, Ca 44%"}, {"frequency_cm-1": 189, "symmetry": "B1u (∥ c)", "relative_intensity": 0, "raman_active": false, "kinetic_energy": "Fe 77%"}, {"frequency_cm-1": 189, "symmetry": "B2g", "relative_intensity": null, "raman_active": true, "kinetic_energy": "O 71%, Fe 27%"}, {"frequency_cm-1": 192, "symmetry": "B3u (∥ a)", "relative_intensity": 12, "raman_active": false, "kinetic_energy": "Fe 44%, Ca 41%, O 15%"}, {"frequency_cm-1": 194, "symmetry": "B2u (∥ b)", "relative_intensity": 0, "raman_active": false, "kinetic_energy": "O 47%, Fe 36%, Ca 17%"}, {"frequency_cm-1": 199, "symmetry": "B1u (∥ c)", "relative_intensity": 1, "raman_active": false, "kinetic_energy": "Ca 49%, Fe 42%"}, {"frequency_cm-1": 204, "symmetry": "B1g", "relative_intensity": null, "raman_active": true, "kinetic_energy": "O 55%, Ca 36%"}, {"frequency_cm-1": 207, "symmetry": "B3g", "relative_intensity": null, "raman_active": true, "kinetic_energy": "Ca 51%, O 31%, Fe 18%"}, {"frequency_cm-1": 208, "symmetry": "Ag", "relative_intensity": null, "raman_active": true, "kinetic_energy": "O 50%, Ca 44%"}, {"frequency_cm-1": 214, "symmetry": "B3g", "relative_intensity": null, "raman_active": true, "kinetic_energy": "Fe 43%, O 31%, Ca 26%"}, {"frequency_cm-1": 220, "symmetry": "Au", "relative_intensity": null, "raman_active": false, "kinetic_energy": "Fe 50%, O 41%", "motion": "stretches Fe–O"}, {"frequency_cm-1": 220, "symmetry": "B2g", "relative_intensity": null, "raman_active": true, "kinetic_energy": "Ca 69%, Fe 23%"}, {"frequency_cm-1": 223, "symmetry": "B1g", "relative_intensity": null, "raman_active": true, "kinetic_energy": "O 53%, Ca 45%"}, {"frequency_cm-1": 229, "symmetry": "B1u (∥ c)", "relative_intensity": 0, "raman_active": false, "kinetic_energy": "O 46%, Fe 33%, Ca 21%"}, {"frequency_cm-1": 229, "symmetry": "B3u (∥ a)", "relative_intensity": 25, "raman_active": false, "kinetic_energy": "Ca 49%, O 28%, Fe 23%"}, {"frequency_cm-1": 236, "symmetry": "Au", "relative_intensity": null, "raman_active": false, "kinetic_energy": "Ca 38%, O 31%, Fe 31%"}, {"frequency_cm-1": 238, "symmetry": "B1g", "relative_intensity": null, "raman_active": true, "kinetic_energy": "O 51%, Ca 48%"}, {"frequency_cm-1": 245, "symmetry": "B3g", "relative_intensity": null, "raman_active": true, "kinetic_energy": "Ca 65%, O 35%"}, {"frequency_cm-1": 248, "symmetry": "Au", "relative_intensity": null, "raman_active": false, "kinetic_energy": "O 42%, Fe 39%, Ca 19%"}, {"frequency_cm-1": 250, "symmetry": "B3u (∥ a)", "relative_intensity": 5, "raman_active": false, "kinetic_energy": "Fe 40%, O 34%, Ca 25%"}, {"frequency_cm-1": 251, "symmetry": "B2u (∥ b)", "relative_intensity": 44, "raman_active": false, "kinetic_energy": "O 40%, Fe 37%, Ca 23%"}, {"frequency_cm-1": 252, "symmetry": "Ag", "relative_intensity": null, "raman_active": true, "kinetic_energy": "O 53%, Ca 24%, Fe 24%"}, {"frequency_cm-1": 255, "symmetry": "B2g", "relative_intensity": null, "raman_active": true, "kinetic_energy": "Ca 63%, O 19%, Fe 18%"}, {"frequency_cm-1": 255, "symmetry": "B1u (∥ c)", "relative_intensity": 18, "raman_active": false, "kinetic_energy": "Ca 61%, Fe 28%"}, {"frequency_cm-1": 261, "symmetry": "B2u (∥ b)", "relative_intensity": 7, "raman_active": false, "kinetic_energy": "Ca 45%, Fe 38%, O 17%"}, {"frequency_cm-1": 271, "symmetry": "Ag", "relative_intensity": null, "raman_active": true, "kinetic_energy": "O 52%, Ca 44%"}, {"frequency_cm-1": 274, "symmetry": "B1g", "relative_intensity": null, "raman_active": true, "kinetic_energy": "O 60%, Ca 38%"}, {"frequency_cm-1": 276, "symmetry": "B3u (∥ a)", "relative_intensity": 1, "raman_active": false, "kinetic_energy": "O 43%, Fe 33%, Ca 24%"}, {"frequency_cm-1": 288, "symmetry": "B1u (∥ c)", "relative_intensity": 3, "raman_active": false, "kinetic_energy": "O 59%, Fe 34%"}, {"frequency_cm-1": 291, "symmetry": "Ag", "relative_intensity": null, "raman_active": true, "kinetic_energy": "Ca 53%, O 29%, Fe 18%"}, {"frequency_cm-1": 296, "symmetry": "B2g", "relative_intensity": null, "raman_active": true, "kinetic_energy": "Ca 42%, O 34%, Fe 24%"}, {"frequency_cm-1": 298, "symmetry": "Au", "relative_intensity": null, "raman_active": false, "kinetic_energy": "O 90%"}, {"frequency_cm-1": 301, "symmetry": "B2u (∥ b)", "relative_intensity": 15, "raman_active": false, "kinetic_energy": "O 71%, Fe 25%"}, {"frequency_cm-1": 304, "symmetry": "B3u (∥ a)", "relative_intensity": 76, "raman_active": false, "kinetic_energy": "O 64%, Fe 31%"}, {"frequency_cm-1": 306, "symmetry": "B1u (∥ c)", "relative_intensity": 17, "raman_active": false, "kinetic_energy": "O 73%, Fe 25%"}, {"frequency_cm-1": 308, "symmetry": "B3g", "relative_intensity": null, "raman_active": true, "kinetic_energy": "O 77%"}, {"frequency_cm-1": 308, "symmetry": "Au", "relative_intensity": null, "raman_active": false, "kinetic_energy": "O 65%, Fe 25%"}, {"frequency_cm-1": 311, "symmetry": "B2u (∥ b)", "relative_intensity": 43, "raman_active": false, "kinetic_energy": "O 83%, Fe 16%"}, {"frequency_cm-1": 312, "symmetry": "B1u (∥ c)", "relative_intensity": 100, "raman_active": false, "kinetic_energy": "O 67%, Fe 25%", "motion": "stretches Fe–O"}, {"frequency_cm-1": 320, "symmetry": "B2g", "relative_intensity": null, "raman_active": true, "kinetic_energy": "O 90%"}, {"frequency_cm-1": 324, "symmetry": "Ag", "relative_intensity": null, "raman_active": true, "kinetic_energy": "O 62%, Ca 37%"}, {"frequency_cm-1": 330, "symmetry": "B1g", "relative_intensity": null, "raman_active": true, "kinetic_energy": "O 52%, Ca 29%, Fe 19%"}, {"frequency_cm-1": 334, "symmetry": "Au", "relative_intensity": null, "raman_active": false, "kinetic_energy": "O 84%"}, {"frequency_cm-1": 342, "symmetry": "B2u (∥ b)", "relative_intensity": 45, "raman_active": false, "kinetic_energy": "O 60%, Fe 23%, Ca 17%"}, {"frequency_cm-1": 344, "symmetry": "B1u (∥ c)", "relative_intensity": 5, "raman_active": false, "kinetic_energy": "O 81%"}, {"frequency_cm-1": 349, "symmetry": "B3u (∥ a)", "relative_intensity": 0, "raman_active": false, "kinetic_energy": "O 44%, Fe 38%, Ca 18%"}, {"frequency_cm-1": 355, "symmetry": "B3g", "relative_intensity": null, "raman_active": true, "kinetic_energy": "O 89%"}, {"frequency_cm-1": 364, "symmetry": "B1g", "relative_intensity": null, "raman_active": true, "kinetic_energy": "O 86%"}, {"frequency_cm-1": 379, "symmetry": "B2g", "relative_intensity": null, "raman_active": true, "kinetic_energy": "O 86%"}, {"frequency_cm-1": 381, "symmetry": "Ag", "relative_intensity": null, "raman_active": true, "kinetic_energy": "O 66%, Fe 27%"}, {"frequency_cm-1": 381, "symmetry": "Au", "relative_intensity": null, "raman_active": false, "kinetic_energy": "O 67%, Fe 18%, Ca 16%"}, {"frequency_cm-1": 385, "symmetry": "B2u (∥ b)", "relative_intensity": 6, "raman_active": false, "kinetic_energy": "Fe 47%, O 34%, Ca 20%"}, {"frequency_cm-1": 388, "symmetry": "B3u (∥ a)", "relative_intensity": 11, "raman_active": false, "kinetic_energy": "O 63%, Fe 34%"}, {"frequency_cm-1": 394, "symmetry": "B3g", "relative_intensity": null, "raman_active": true, "kinetic_energy": "O 92%"}, {"frequency_cm-1": 395, "symmetry": "Au", "relative_intensity": null, "raman_active": false, "kinetic_energy": "O 45%, Fe 43%"}, {"frequency_cm-1": 400, "symmetry": "Ag", "relative_intensity": null, "raman_active": true, "kinetic_energy": "O 93%"}, {"frequency_cm-1": 401, "symmetry": "B1u (∥ c)", "relative_intensity": 0, "raman_active": false, "kinetic_energy": "Fe 55%, O 25%, Ca 20%"}, {"frequency_cm-1": 405, "symmetry": "B3u (∥ a)", "relative_intensity": 7, "raman_active": false, "kinetic_energy": "O 55%, Fe 34%"}, {"frequency_cm-1": 428, "symmetry": "B2g", "relative_intensity": null, "raman_active": true, "kinetic_energy": "O 75%, Fe 25%", "motion": "stretches Fe–O"}, {"frequency_cm-1": 430, "symmetry": "B1g", "relative_intensity": null, "raman_active": true, "kinetic_energy": "O 90%"}, {"frequency_cm-1": 432, "symmetry": "B2u (∥ b)", "relative_intensity": 5, "raman_active": false, "kinetic_energy": "O 86%"}, {"frequency_cm-1": 436, "symmetry": "B1u (∥ c)", "relative_intensity": 6, "raman_active": false, "kinetic_energy": "O 75%, Fe 25%", "motion": "stretches Fe–O"}, {"frequency_cm-1": 449, "symmetry": "Ag", "relative_intensity": null, "raman_active": true, "kinetic_energy": "O 100%", "motion": "stretches Fe–O"}, {"frequency_cm-1": 450, "symmetry": "B1g", "relative_intensity": null, "raman_active": true, "kinetic_energy": "O 99%", "motion": "stretches Fe–O"}, {"frequency_cm-1": 478, "symmetry": "B3u (∥ a)", "relative_intensity": 1, "raman_active": false, "kinetic_energy": "O 74%, Fe 16%"}, {"frequency_cm-1": 484, "symmetry": "B3g", "relative_intensity": null, "raman_active": true, "kinetic_energy": "O 100%"}, {"frequency_cm-1": 488, "symmetry": "B2g", "relative_intensity": null, "raman_active": true, "kinetic_energy": "O 98%"}, {"frequency_cm-1": 546, "symmetry": "B2u (∥ b)", "relative_intensity": 0, "raman_active": false, "kinetic_energy": "O 95%", "motion": "stretches Fe–O"}, {"frequency_cm-1": 546, "symmetry": "B3u (∥ a)", "relative_intensity": 29, "raman_active": false, "kinetic_energy": "O 94%", "motion": "stretches Fe–O"}, {"frequency_cm-1": 561, "symmetry": "B2g", "relative_intensity": null, "raman_active": true, "kinetic_energy": "O 86%", "motion": "stretches Fe–O"}, {"frequency_cm-1": 561, "symmetry": "Ag", "relative_intensity": null, "raman_active": true, "kinetic_energy": "O 88%", "motion": "stretches Fe–O"}, {"frequency_cm-1": 561, "symmetry": "B3u (∥ a)", "relative_intensity": 51, "raman_active": false, "kinetic_energy": "O 88%", "motion": "stretches Fe–O"}, {"frequency_cm-1": 567, "symmetry": "B1u (∥ c)", "relative_intensity": 85, "raman_active": false, "kinetic_energy": "O 88%", "motion": "stretches Fe–O"}, {"frequency_cm-1": 576, "symmetry": "Au", "relative_intensity": null, "raman_active": false, "kinetic_energy": "O 93%", "motion": "stretches Fe–O"}, {"frequency_cm-1": 586, "symmetry": "B1u (∥ c)", "relative_intensity": 0, "raman_active": false, "kinetic_energy": "O 92%", "motion": "stretches Fe–O"}, {"frequency_cm-1": 590, "symmetry": "B3g", "relative_intensity": null, "raman_active": true, "kinetic_energy": "O 83%, Fe 17%", "motion": "stretches Fe–O"}, {"frequency_cm-1": 624, "symmetry": "Au", "relative_intensity": null, "raman_active": false, "kinetic_energy": "O 79%, Fe 21%", "motion": "stretches Fe–O"}, {"frequency_cm-1": 652, "symmetry": "B2u (∥ b)", "relative_intensity": 70, "raman_active": false, "kinetic_energy": "O 77%, Fe 23%", "motion": "stretches Fe–O"}, {"frequency_cm-1": 666, "symmetry": "B2g", "relative_intensity": null, "raman_active": true, "kinetic_energy": "O 99%", "motion": "stretches Fe–O"}, {"frequency_cm-1": 681, "symmetry": "B1u (∥ c)", "relative_intensity": 0, "raman_active": false, "kinetic_energy": "O 100%", "motion": "stretches Fe–O"}, {"frequency_cm-1": 692, "symmetry": "Ag", "relative_intensity": null, "raman_active": true, "kinetic_energy": "O 93%", "motion": "stretches Fe–O"}, {"frequency_cm-1": 696, "symmetry": "B3u (∥ a)", "relative_intensity": 1, "raman_active": false, "kinetic_energy": "O 92%", "motion": "stretches Fe–O"}, {"frequency_cm-1": 705, "symmetry": "B2g", "relative_intensity": null, "raman_active": true, "kinetic_energy": "O 99%", "motion": "stretches Fe–O"}, {"frequency_cm-1": 708, "symmetry": "B3g", "relative_intensity": null, "raman_active": true, "kinetic_energy": "O 95%", "motion": "stretches Fe–O"}, {"frequency_cm-1": 734, "symmetry": "B1g", "relative_intensity": null, "raman_active": true, "kinetic_energy": "O 78%, Fe 21%", "motion": "stretches Fe–O"}]}, "ground_state": {"method": "r²SCAN+U", "program": "dft", "energy_above_hull_meV_per_atom": 0, "magnetic_order": "antiferromagnetic"}, "notes_on_the_results": {"notes": ["The second strongest line, at 567 cm⁻¹, is 85% as strong as the strongest, so a small error could make them change places.", "The Born charges, as means over directions and each element's atoms, are 2.45 for Ca, 3.43 for Fe and −2.35 for O. A line's dipole needn't follow from the mean Born charges, since their principal values run from 2.32 to 4.37 for Fe and from −3.73 to −1.59 for O."]}, "run_times": {"this_property": ["r²SCAN+U finite-difference Γ-point phonons with their ground state (36 atoms, 32 k-points, spin-polarised): 48 min on 16 vCPUs (AMD EPYC).", "r²SCAN+U single point with Berry-phase polarisation, 30 runs (36 atoms, 72 k-points, spin-polarised): 2.6 to 10 min each on 16 vCPUs (AMD EPYC), summing to 2.8 h.", "HSE06 single point (36 atoms, 12 k-points, spin-polarised): 61 s on 16 vCPUs (AMD EPYC).", "HSE06 DFPT permittivity and Born charges with their ground state (36 atoms, 12 k-points, spin-polarised): 30 min on 32 vCPUs (AMD EPYC).", "Together these used 75 vCPU-hours."]}}